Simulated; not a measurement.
{"material": "amorphous TiO₂", "defect": "Cu in place of Ti", "method": "These results are calculated by density functional theory, in the hybrid HSE06 unless a key names another functional. The film is modelled by 6 periodic cells, with no surface, which were chosen from 8 for a low energy and a wide gap. First the learned potential PET-MAD-S 1.6 quenched them from the melt at about 50 K/ps, with springs to keep hot anions from pairing. r²SCAN then aged each by keeping whichever of over 100 local disturbances lowered it, and r²SCAN+rVV10 relaxed it to zero stress. Plain r²SCAN then relaxed its atoms once more. Each site is a random Ti atom of a cell. The film only relaxes about the defect, and isn't melted or annealed with it, so an impurity that was there during growth may be bonded otherwise. Our plane-wave PAW DFT code relaxed each charge at fixed volume and spin, first in r²SCAN (500 eV) from distorted starts and from the neighbouring charges' structures, and then in HSE06 (450 eV) from the best of those, and at some sites also from the bond that two holes make in the cell with nothing added, at Γ. Spin–orbit coupling and zero-point motion are left out. Charged cells have Kumagai and Oba's correction, and vertical levels that of Gake et al., both in our own code, with the film's dielectric constants from perturbation theory in r²SCAN, at Γ in one to three of its cells. A carrier that is trapped away from the defect gets a point charge of its own, even in a neutral cell. Where such a neutral has one pair and no spin, the defect's point charge is shifted by the dipole of the ions' moves. With a distant carrier the correction is rough, and can be off by more than the error stated below.", "known_error": "In our tests, mostly on vacancies, H and main-group guests in oxides and nitrides, a site's thermodynamic level in HSE06 moved by 0.05 eV in VASP at the same structures (root mean square), by 0.2 in a cell four times as large, and by 0.2 with 60% more starts, which moved a mean of six sites by 0.1. Most hardly moved, and a few by 1 eV or more. Those starts moved HSE06's vertical levels by 0.4 eV, and formation energies in both HSE06 and r²SCAN by 0.2, apart from two sites in Si₃N₄. Where we compared them, HSE06's gaps of such cells lay from about 1.5 eV under measured ones (SiO₂ and AlN) to about 1 over (Nb₂O₅), so whether a level near an edge is in a real film's gap isn't settled.", "check_against_measurements": "In HSE06, eleven vertical levels in amorphous oxides were 0.9 eV from measured absorption, photoemission and detrapping energies (root mean square), which misses our bar of 0.6, though an absorption also has the attraction that these leave out. The error in a change was 1.2 eV, against 2.1 for predicting none. HSE06's thermodynamic levels in two silicate glasses failed against redox potentials in melts: under 80% of pairs were in order, and changes were worse than predicting none. A melt compensates each charge and these cells don't, and the errors follow the defect's charge, by about 1 eV for each unit.", "definitions": "A level is the Fermi level at which two relaxed charges are equal in energy, whatever barrier lies between them. A vertical level keeps the atoms of its first charge, and has no attraction between electron and hole. Each method's edges are its own highest filled and lowest empty levels of the same cell with nothing added. They can be tail states, and they and the film's own traps can lie on the miscoordinated atoms that a fast quench leaves. U is the level at which a charge gains an electron less that at which it loses one. It is given only at sites where every carrier is on or beside the defect, and the spin on the Cu changes in both steps with no bond between anions made or broken, so its mean needn't be the difference of the mean levels. A carrier counts as spread if under about half of it lies in a sphere of 15 atoms' volume. So small a cell can't hold a shallow, hydrogen-like state. A state with no unpaired electron is spin-restricted. Some vertical levels' final states were also tried with two unpaired electrons, of parallel or opposed spins, and the lowest that is on or beside the defect counts. Each method has its own state of each charge, which is the lowest that it found before any correction, except that one with a spread carrier has to be 0.7 eV lower to count, and one with a carrier trapped elsewhere 0.5 eV. Charges that weren't tried can be lower, as the film itself can trap further carriers. A bond is any contact within 0.45 Å of the covalent radii's sum that no third atom bridges at over 80°. But two cations, or two anions, that have two N or O neighbours in common count as bonded only if they share a filled orbital near the gap. Formation energies have the Fermi level at the method's own valence edge, and exchange atoms with fcc Cu and ω-Ti. They leave out what the glass itself gained, where undoing the defect shows a gain. If the Cu held all the change, its formal valence would be the charge plus 4. An atom's spin or share is that in its Voronoi cell. Where a state lists contacts between the film's cations, two that have an N or O neighbour in common appear only if they share a filled orbital near the gap. A real bond can be missing from that list.", "charges_tried": ["0", "−1", "−2", "−3"], "site": "5 of 6", "place_angstrom": [5.35, 7.99, 10.91], "bonds_of_the_Ti_that_was_there_in_r2scan": "O at 1.84, O at 1.90, O at 1.93, O at 1.93, O at 1.95, O at 2.21 Å", "the_host_cells_atoms_by_number_of_bonds_in_r2scan": {"O": {"2": 16, "3": 49, "4": 7}, "Ti": {"5": 12, "6": 21, "7": 3}}, "structure_before_relaxing_made_from_the_r2scan_host": {"lattice_angstrom": [[10.598, 0.088, -0.123], [0.089, 10.547, -0.091], [-0.128, -0.089, 11.126]], "positions_angstrom": {"O1": [3.13, 9.48, 5.54], "O2": [3.75, 8.34, 9.42], "O3": [0.63, 1.91, 8.08], "O4": [7.34, 2.26, 3.4], "O5": [7.53, 2.37, 9.15], "O6": [6.27, 10.16, 5.37], "O7": [8.81, 9.53, 0.02], "O8": [8.12, 7.13, 4.63], "O9": [8.92, 0.26, 5.01], "O10": [9.63, 1.46, 10.42], "O11": [5.44, 4.07, 9.72], "O12": [1.95, 5.38, 2.14], "O13": [6.67, 7.08, 6.96], "O14": [5.39, 8.2, 3.67], "O15": [3.64, 4.04, 0.66], "O16": [0.79, 0.66, 3.8], "O17": [9.02, 5.43, 6.49], "O18": [6.1, 1.52, 6.97], "O19": [10.34, 7.64, 5.94], "O20": [7.91, 5.31, 10.35], "O21": [2.17, 3.1, 3.22], "O22": [5.11, 6.12, 11.08], "O23": [2.23, 6.89, 5.01], "O24": [5.13, 3.42, 3.04], "O25": [3.52, 4.98, 4.67], "O26": [7.21, 5.79, 2.03], "O27": [8.35, 9.03, 6.47], "O28": [0.64, 10.0, 6.58], "O29": [6.01, 10.56, 2.42], "O30": [3.5, 0.93, 7.66], "O31": [9.66, 4.08, 8.82], "O32": [0.9, 4.98, 6.38], "O33": [2.56, 6.31, 10.87], "O34": [4.18, 6.16, 2.51], "O35": [1.37, 2.35, 0.89], "O36": [4.38, 1.67, 1.07], "O37": [5.25, 1.43, 9.38], "O38": [9.12, 7.21, 8.45], "O39": [0.69, 5.95, 9.11], "O40": [3.6, 5.98, 8.48], "O41": [7.16, 1.04, 0.64], "O42": [3.0, 0.09, 2.86], "O43": [9.89, 7.13, 0.0], "O44": [0.43, 8.78, 4.14], "O45": [6.05, 5.76, 4.3], "O46": [0.76, 10.27, 1.14], "O47": [2.78, 3.23, 9.5], "O48": [1.81, 7.35, 7.38], "O49": [5.58, 9.85, 10.35], "O50": [8.08, 4.43, 4.51], "O51": [7.53, 10.13, 8.44], "O52": [6.28, 7.63, 9.26], "O53": [3.29, 3.84, 7.0], "O54": [4.33, 6.8, 6.23], "O55": [10.52, 4.6, 0.42], "O56": [8.95, 1.49, 7.19], "O57": [2.75, 0.55, 10.2], "O58": [6.61, 8.27, 1.22], "O59": [4.0, 8.55, 0.94], "O60": [9.91, 2.73, 2.27], "O61": [2.97, 8.24, 3.13], "O62": [1.12, 8.0, 1.58], "O63": [0.93, 8.61, 9.83], "O64": [8.27, 8.79, 3.0], "O65": [1.73, 1.91, 5.9], "O66": [6.5, 4.29, 7.0], "O67": [9.08, 0.44, 2.24], "O68": [4.9, 9.3, 7.54], "O69": [9.97, 2.68, 5.0], "O70": [6.81, 3.5, 1.24], "O71": [4.1, 1.34, 4.84], "O72": [-0.13, 4.94, 3.57], "Ti73": [7.53, 0.26, 6.55], "Ti74": [-0.62, 4.42, 5.19], "Ti75": [2.81, 5.58, 6.51], "Ti76": [0.62, 4.04, 2.14], "Ti77": [2.39, 1.54, 4.17], "Ti78": [2.83, 2.16, 11.14], "Ti79": [10.36, 1.41, 0.96], "Ti80": [6.63, 4.93, 0.08], "Ti81": [4.56, 0.14, 6.1], "Ti82": [7.0, 7.32, 3.13], "Ti83": [5.91, 1.85, 1.92], "Ti84": [4.88, 7.5, 7.9], "Ti85": [9.0, 1.65, 3.63], "Ti86": [9.2, 8.66, 4.8], "Ti87": [9.77, 5.48, 10.18], "Ti88": [9.52, 2.36, 8.8], "Ti89": [4.16, 10.36, 9.14], "Ti90": [2.43, 2.4, 7.66], "Ti91": [1.58, 8.54, 5.8], "Ti92": [3.72, 4.79, 10.17], "Ti93": [6.8, 0.66, 9.95], "Ti94": [6.84, 4.29, 3.14], "Ti95": [7.78, 9.87, 1.47], "Ti96": [1.46, 9.57, 2.8], "Ti97": [2.67, 6.98, 1.54], "Ti98": [10.57, 8.75, 0.02], "Ti99": [10.46, 6.39, 7.28], "Ti100": [7.19, 5.58, 5.88], "Ti101": [4.5, 9.42, 2.48], "Ti102": [0.01, 1.09, 6.36], "Ti103": [2.07, 7.3, 9.3], "Ti104": [7.72, 8.19, 8.07], "Ti105": [3.97, 6.92, 4.31], "Ti106": [6.11, 2.94, 8.19], "Ti107": [3.55, 4.41, 2.94], "Cu108": [5.35, 7.99, 10.91]}}, "gap_in_hse06_ev": 4.22, "gap_in_r2scan_ev": 2.98, "levels": [{"charges": "0/−1", "above_valence_edge_in_hse06_ev": 2.22, "below_conduction_edge_in_hse06_ev": 1.99, "above_valence_edge_in_r2scan_ev": 0.81, "notes_on_hse06": ["Here a carrier lies mainly on the film's atoms beyond the defect's first neighbours at charge 0, in a trap that the film has anyway or that the defect made."]}, {"charges": "−1/−2", "above_valence_edge_in_hse06_ev": 1.28, "below_conduction_edge_in_hse06_ev": 2.94, "above_valence_edge_in_r2scan_ev": 1.08}, {"charges": "−2/−3", "above_valence_edge_in_hse06_ev": 3.67, "below_conduction_edge_in_hse06_ev": 0.54, "above_valence_edge_in_r2scan_ev": 2.53}, {"charges": "0/−2", "above_valence_edge_in_hse06_ev": 1.75, "below_conduction_edge_in_hse06_ev": 2.46, "above_valence_edge_in_r2scan_ev": 0.94, "notes_on_hse06": ["Here a carrier lies mainly on the film's atoms beyond the defect's first neighbours at charge 0, in a trap that the film has anyway or that the defect made."]}], "vertical_levels": [{"from_charge": "−1", "to_charge": "−2", "above_valence_edge_in_hse06_ev": 2.39, "below_conduction_edge_in_hse06_ev": 1.83}, {"from_charge": "−2", "to_charge": "−1", "above_valence_edge_in_hse06_ev": 0.37, "below_conduction_edge_in_hse06_ev": 3.85}, {"from_charge": "−2", "to_charge": "−3", "above_valence_edge_in_hse06_ev": 4.39, "below_conduction_edge_in_hse06_ev": -0.18, "notes_on_hse06": ["Here it lies within the conduction band."]}, {"from_charge": "−3", "to_charge": "−2", "above_valence_edge_in_hse06_ev": 2.84, "below_conduction_edge_in_hse06_ev": 1.38}], "u_by_charge_in_hse06_ev": {"−2": 2.39}, "states_in_hse06": [{"charge": "0", "unpaired_electrons": 1, "carriers": "some trapped elsewhere in the film", "lowest_of_the_charges_tried_at_fermi_levels": "below 1.75 eV", "formation_energy_in_r2scan_ev": 9.09, "correction_included_in_hse06_ev": 0.09, "bonds_of_the_added_Cu": "O at 1.91, O at 1.95, O at 1.95, O at 1.97, O at 2.17 Å", "new_bonds_between_anions": ["O23–O25 at 1.42 Å"], "atoms_with_most_spin": [{"atom": "Cu108", "spin": 0.75}], "trapped_pairs": [{"what": "two holes, in a new bond", "mainly_on": [{"atom": "O23", "from_the_added_atom_angstrom": 6.2, "bonds": "O at 1.42, Ti at 1.99, Ti at 2.08 Å"}, {"atom": "O25", "from_the_added_atom_angstrom": 6.3, "bonds": "O at 1.42, Ti at 1.99, Ti at 2.06, Ti at 2.44 Å"}]}], "other_minima": [{"uncorrected_energy_over_this_in_hse06_ev": 1.04, "unpaired_electrons": 1}, {"uncorrected_energy_over_this_in_hse06_ev": 1.8, "unpaired_electrons": 1, "carriers": "on or beside the defect"}, {"uncorrected_energy_over_this_in_hse06_ev": 1.87, "unpaired_electrons": 3, "carriers": "on or beside the defect"}], "unpaired_electrons_tried_in_either_method": [1, 3], "starts": {"HSE06": 8, "r²SCAN": 20}, "largest_force_ev_per_angstrom": 0.02, "relaxed_positions_of_atoms_that_moved_over_0.15_angstrom": {"O2": [3.48, 8.49, 8.99], "O6": [6.33, 10.29, 5.28], "O14": [5.54, 8.12, 3.69], "O23": [2.39, 6.21, 4.65], "O25": [3.24, 5.07, 4.72], "O44": [0.59, 8.76, 4.24], "O45": [5.96, 5.66, 4.38], "O49": [5.47, 9.81, 10.22], "O52": [6.19, 7.58, 9.1], "O54": [4.19, 6.84, 6.19], "O58": [6.76, 8.3, 1.38], "O59": [4.11, 8.47, 1.0], "O61": [3.13, 8.15, 3.23], "O62": [1.27, 8.02, 1.63], "O64": [8.47, 8.81, 2.98], "O68": [5.07, 9.39, 7.44], "Ti81": [4.68, 0.25, 6.11], "Ti82": [7.15, 7.38, 3.0], "Ti84": [4.84, 7.63, 7.8], "Ti91": [1.52, 8.74, 5.95], "Ti92": [3.86, 4.91, 10.07], "Ti93": [6.69, 0.57, 9.91], "Ti105": [4.25, 6.81, 4.28], "Ti107": [3.56, 4.27, 2.43]}}, {"charge": "−1", "unpaired_electrons": 0, "carriers": "on or beside the defect", "formation_energy_in_r2scan_ev": 9.9, "correction_included_in_hse06_ev": 0.09, "bonds_of_the_added_Cu": "O at 1.80, O at 1.84, O at 1.84, O at 1.85, O at 2.32 Å", "other_minima": [{"uncorrected_energy_over_this_in_hse06_ev": -0.07, "unpaired_electrons": 2, "carriers": "some trapped elsewhere in the film"}, {"uncorrected_energy_over_this_in_hse06_ev": 0.22, "unpaired_electrons": 2}, {"uncorrected_energy_over_this_in_hse06_ev": 1.24, "unpaired_electrons": 0, "carriers": "some trapped elsewhere in the film"}, {"uncorrected_energy_over_this_in_hse06_ev": 1.43, "unpaired_electrons": 2, "carriers": "some trapped elsewhere in the film"}], "unpaired_electrons_tried_in_either_method": [0, 2], "starts": {"HSE06": 6, "r²SCAN": 14}, "largest_force_ev_per_angstrom": 0.027, "relaxed_positions_of_atoms_that_moved_over_0.15_angstrom": {"O2": [3.45, 8.5, 9.05], "O7": [8.78, 9.4, 0.15], "O14": [5.4, 8.19, 3.83], "O29": [5.98, 10.69, 2.53], "O31": [9.62, 3.98, 8.93], "O49": [5.41, 9.74, 10.3], "O58": [6.47, 8.44, 1.6], "O59": [4.09, 8.43, 0.88], "O68": [5.04, 9.33, 7.47], "Ti101": [4.71, 9.28, 2.44], "Cu108": [5.24, 7.96, 10.72]}}, {"charge": "−2", "unpaired_electrons": 1, "carriers": "on or beside the defect", "lowest_of_the_charges_tried_at_fermi_levels": "above 1.75 eV and below 3.67 eV", "formation_energy_in_r2scan_ev": 10.98, "correction_included_in_hse06_ev": 0.22, "bonds_of_the_added_Cu": "O at 1.91, O at 1.94, O at 1.95, O at 1.96, O at 2.20 Å", "atoms_with_most_spin": [{"atom": "Cu108", "spin": 0.74}], "unpaired_electrons_tried_in_either_method": [1], "starts": {"HSE06": 1, "r²SCAN": 10}, "largest_force_ev_per_angstrom": 0.017, "relaxed_positions_of_atoms_that_moved_over_0.15_angstrom": {"O2": [3.46, 8.5, 9.06], "O7": [8.78, 9.41, 0.15], "O49": [5.46, 9.82, 10.26], "O52": [6.19, 7.56, 9.15], "O58": [6.47, 8.41, 1.57], "O68": [5.04, 9.34, 7.47], "Ti93": [6.68, 0.56, 9.94], "Ti101": [4.65, 9.29, 2.45]}}, {"charge": "−3", "unpaired_electrons": 0, "carriers": "on or beside the defect", "lowest_of_the_charges_tried_at_fermi_levels": "above 3.67 eV", "formation_energy_in_r2scan_ev": 13.51, "correction_included_in_hse06_ev": 0.44, "bonds_of_the_added_Cu": "O at 1.97, O at 2.01, O at 2.05, O at 2.12, O at 2.15 Å", "other_minima": [{"uncorrected_energy_over_this_in_hse06_ev": 0.1, "unpaired_electrons": 2, "carriers": "some trapped elsewhere in the film"}], "unpaired_electrons_tried_in_either_method": [0, 2], "starts": {"HSE06": 2, "r²SCAN": 12}, "largest_force_ev_per_angstrom": 0.012, "relaxed_positions_of_atoms_that_moved_over_0.15_angstrom": {"O2": [3.43, 8.52, 9.04], "O7": [8.78, 9.42, 0.17], "O14": [5.37, 8.18, 3.83], "O22": [5.09, 5.88, 11.13], "O31": [9.71, 3.97, 8.93], "O49": [5.49, 9.86, 10.22], "O52": [6.2, 7.53, 9.11], "O58": [6.47, 8.41, 1.6], "O68": [5.06, 9.36, 7.49], "Ti80": [6.61, 4.81, -0.09], "Ti93": [6.68, 0.57, 9.93], "Ti101": [4.62, 9.28, 2.45], "Cu108": [5.57, 7.86, 10.94]}}]}